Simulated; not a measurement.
{"formula": "Mg2NF", "space_group": "I4_1/amd", "property": "point defect", "of": {"defect": "N vacancy"}, "method": {"name": "r²SCAN supercell at one k-point, searched from several starting structures in PBEsol, corrected for its size, and set against HSE06's band edges", "program": "VASP 6.6.1, with our DFT code for the band edges and the permittivity, and pydefect 0.10.1 for the correction", "known_error": "Seven anion vacancies' levels were 0.6 eV from measured ones on average; formation energies were 0.5 eV off for Schottky and Frenkel pairs, nearly all in halides, and a like calculation of neutral oxygen vacancies was 0.8 eV off."}, "notes": ["Charges from +3 to +1 were calculated, in a supercell of 72 atoms whose images lie 10.1 Å apart. There, at one mean-value k-point, away from Γ, VASP relaxed six defect structures with PBEsol, and then, with r²SCAN, the best at each charge that the defect held. A relaxation stops, often at its first step in the second functional, once it is predicted to gain under 4 meV more in the first or 8 meV in the second, and that gain is counted. One that runs out of steps may have up to 50 meV left. The size correction (after Kumagai and Oba) uses a static permittivity of 9.0 to 12.5 by axis.", "The remaining notes are on the crystal's structure and ground state.", "The gap in r²SCAN is typically 20 to 30% too narrow, by our tests."], "caution": "Some of these results are doubtful; see the notes after them.", "values": {"host_band_gap_eV": 3.6, "stable_charges": [3, 2, 1, 0], "further_charges_may_be_stable": true, "transition_levels": [{"charges": "+3/+2", "above_valence_band_eV": 0.63, "below_conduction_band_eV": 2.97}, {"charges": "+2/+1", "above_valence_band_eV": 1.24, "below_conduction_band_eV": 2.36}, {"charges": "+1/0", "above_valence_band_eV": 3.56, "below_conduction_band_eV": 0.04, "kind": "shallow donor"}], "formation_energy_with_fermi_level_at_valence_band_top_eV": {"+3": -2.36, "+2": -1.73, "+1": -0.49, "0": 3.07}, "formation_energy_with_fermi_level_in_mid_gap_eV": 1.31, "growth_for_these_energies": {"favours_the_defect": "most", "chemical_potentials_from_elements_at_0_K_eV": {"N": -2.31}, "in_equilibrium_with": ["elemental Mg", "solid Mg₃N₂ from the Materials Project"]}, "opposite_growth": {"chemical_potentials_from_elements_at_0_K_eV": {"N": -1.03}, "in_equilibrium_with": ["N₂ gas at 1000 K and 1 bar"], "adds_to_formation_energy_eV": 1.28}, "unpaired_electrons": {"+3": 0, "+2": 1, "+1": 0}, "capture_of_a_carrier": {"charge_before": 2, "captures": "electron", "zero_phonon_line_eV": 2.36, "relaxation_energy_eV": 0.89, "mean_phonon_energy_meV": 53, "huang_rhys_factor": 16.7, "classical_barrier_to_nonradiative_capture_eV": 0.61, "emission_peak_if_radiative_eV": 1.47, "emission_width_at_300_K_eV": 0.58}}, "structure": {"origin_choice": 2, "cell": {"a": 4.173, "c": 10.054}, "sites": [["Mg", "8e", 0, 0.25, 0.0874], ["N", "4a", 0, 0.75, 0.125], ["F", "4b", 0, 0.25, 0.375]], "relaxed_in": "r²SCAN", "starting_structure": "a calculated one from the Materials Project"}, "ground_state": {"method": "r²SCAN", "program": "our DFT code", "energy_above_hull_meV_per_atom": 4, "magnetic_order": "none"}, "notes_on_the_results": {"notes": ["Aligned by the mean electrostatic potential, HSE06's valence-band top lies 0.63 eV below r²SCAN's, and its conduction-band bottom 0.07 eV above r²SCAN's, whose gap is 2.90 eV with the supercell's settings. Unless it is said below, a deep level stays put while those edges move, so its depth changes by that edge's shift.", "The level (+1/0) is shallow: no supercell had that charge, and a hydrogen-like model with a calculated band mass of 0.31 free-electron masses binds it by roughly 0.042 eV.", "At a charge of +3, its 6 nearest Mg (at first 2.13 Å away) move by 0.2 to 0.6 Å outwards. At a charge of +2, with one unpaired electron and 52% of the atoms' spin on four N, its 6 nearest Mg (at first 2.13 Å away) move by 0.1 to 0.4 Å outwards. At a charge of +1, its 6 nearest Mg (at first 2.13 Å away) move about 0.1 Å outwards.", "These energies put the crystal 4 meV per atom above its competing phases of other formulas, which is within the functional's error, so it is taken as level with them, which narrows the chemical potentials' range or fixes them.", "At a charge of +2 the defect can capture an electron from the conduction-band bottom, which frees 2.36 eV. The atoms then move, by 2.0 amu^½ Å in mass-weighted distance, and give 0.89 eV to phonons, so the emission peaks at 1.47 eV. Of that relaxation, 0.38 eV is the correction for the cell's size, mostly for the ions' polarisation beyond it. The motion and its forces are only those within the cell. By the forces that set off that motion, the phonons' mean energy is 53 meV, and so the Huang–Rhys factor is 17. That makes the band 0.51 eV wide at half its height in the cold, and 0.58 eV at 300 K. The two states' parabolas cross 0.61 eV up, which is the classical barrier to capture without light. Any error in HSE06's gap passes into these energies. Stiff modes rule the phonons' mean energy, so the Huang–Rhys factor is a lower bound. In our tests in GaN, this method's emission peaks were 0.15 to 0.9 eV too low.", "No run was made at a charge of 0, so a deeper state there isn't ruled out. No run was made at a negative charge, since the search stops where PBEsol shows no level of the defect's own for more electrons, so such a state isn't ruled out. No search was made for a distortion that traps its electron on the host's atoms, and one so light is taken to stay free.", "With the Fermi level at the valence-band top, F on N's site and a distant vacancy of F together cost 1.9 eV less, so there this vacancy may turn into such a pair.", "F₂ and N₂ are taken as no richer than at 1000 K and 1 bar, and all else is at 0 K. With the Fermi level less than 0.87 eV above the valence-band top its energy is below zero, so it would form until it had pushed the Fermi level back.", "The level (+3/+2) lies inside r²SCAN's own valence band, and would leave the gap if it moved with that edge to HSE06's. HSE06 often makes so wide a gap too narrow, by a few tenths of an eV or, in the widest, by over 2 eV, so levels may lie further from one edge or both than is given, and one just inside the true gap may be missed. The edges' error also passes into the formation energies of charged states, and of those with a shallow or localised carrier."]}, "run_times": {"this_property": ["Our DFT code, r²SCAN single point (8 atoms, 128 k-points): 5 s on 4 vCPUs (AMD EPYC).", "Our DFT code, HSE06 single point with band energies (8 atoms, 147 k-points, bands at 2 k-points): 20 s on 16 vCPUs (AMD EPYC).", "Our DFT code, r²SCAN single point with band energies (8 atoms, 243 k-points, bands at 4 k-points): 4 s on 4 vCPUs (AMD EPYC).", "Our DFT code, r²SCAN DFPT Γ-point phonons, permittivity and Born charges with their ground state (8 atoms, 200 k-points, further k-points of its own for the field's response): 12 s on 16 vCPUs (AMD EPYC).", "pydefect, finite-size charge corrections, 11 runs: 2 to 3 s each on 4 vCPUs, summing to 23 s.", "Its runs, timed or not, include those on the perfect crystal, and any on an element, but not those behind its hull of competing phases."]}}